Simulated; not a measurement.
{"formula": "W2Fe21B6", "space_group": "Fm-3m", "property": "magnetocrystalline anisotropy and orbital moments", "method": {"name": "r²SCAN with spin–orbit coupling, by second variation with a local stand-in for r²SCAN's exchange–correlation kernel in the spins' response", "program": "dft", "known_error": "We haven't tested its orbital moments against measurements."}, "notes": ["Orbital moments are means over a site's atoms, within atomic spheres, in second variation, and positive where parallel to the atom's spin.", "The finest k-mesh has 125 points, with 167 empty bands and a smearing of 0.1 eV.", "An element's sites are numbered as they come in the structure.", "The remaining notes are on the crystal's structure and ground state.", "r²SCAN puts the magnetic metals Cr, Fe and Co too low in energy beside many of their compounds, so one that has been made can seem unstable, most of all where that element is among its competing phases.", "r²SCAN can give a metal moments that are too large, or that the real one lacks, and can choose the wrong order."], "values": {"anisotropy_constant_MJ_per_m3": null, "spin_magnetisation_T": 1.78, "orbital_moments_μB": {"spins along a": {"W": -0.02, "Fe1": 0.047, "Fe2": 0.065, "Fe3": 0.061}}}, "structure": {"cell": {"a": 10.655}, "sites": [["W", "8c", 0.25, 0.25, 0.25], ["Fe", "4a", 0, 0, 0], ["Fe", "32f", 0.3825, 0.3825, 0.3825], ["Fe", "48h", 0, 0.1721, 0.1721], ["B", "24e", 0.2763, 0, 0]], "relaxed_in": "r²SCAN", "starting_structure": "a calculated one from the Alexandria database"}, "ground_state": {"method": "r²SCAN", "program": "dft", "energy_above_hull_meV_per_atom": 53, "magnetic_order": "ferrimagnetic"}, "notes_on_the_results": {"notes": ["Spin–orbit coupling is added to the collinear state by second variation. In r²SCAN the spin moments within atomic spheres are W −0.66, Fe1 3.11, Fe2 2.02, Fe3 2.57, B −0.20 μB.", "The crystal and its order are cubic, so to second order in the coupling no direction is favoured. The fourth-order constant that is left isn't calculated. In a metal it is usually some hundredths of a MJ/m³, but can be much more where an atom has a large orbital moment."]}, "run_times": {"this_property": ["r²SCAN single point with force-theorem magnetic anisotropy (29 atoms, 5×5×5 k-mesh, spin-polarised): 78 s on 16 vCPUs (Intel Xeon)."]}}